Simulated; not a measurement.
{"formula": "La2Rh2In", "space_group": "Immm", "property": "Bader charges", "method": {"name": "r²SCAN, with Bader's analysis of the density", "program": "our DFT code", "known_error": "In our tests on over 100 crystals, our DFT code's and VASP's mean charges of an element differed by 0.01 e in the median, and by about 0.3 e at most, in perchlorates, where our DFT code's match a calculation with all the electrons."}, "notes": ["A Bader charge is not an oxidation state: in a salt it's usually smaller, and in an alloy it also counts how the atoms share the space.", "Our own script averages the atoms' charges, and gives any maximum of the density on a bond between two like atoms of a non-metal or metalloid to those atoms.", "Electrons between the atoms, as in an electride, count as an atom's unless the density has a maximum there."], "caution": "The crystal's structure or ground state is in some doubt; see the notes after the results.", "values": {"mean_charges_e": {"La": 1.34, "Rh": -1.24, "In": -0.22}, "mean_basin_volumes_Å3": {"La": 22.5, "Rh": 24.4, "In": 23.9}}, "structure": {"cell": {"a": 4.55, "b": 6.033, "c": 8.572}, "sites": [["La", "4i", 0, 0, 0.2971], ["Rh", "4g", 0, 0.2619, 0], ["In", "2b", 0, 0.5, 0.5]], "relaxed_in": "r²SCAN", "starting_structure": "a calculated one from the Alexandria database"}, "ground_state": {"method": "r²SCAN", "program": "our DFT code", "energy_above_hull_meV_per_atom": 49, "magnetic_order": "none"}, "notes_on_the_results": {"notes": ["The remaining notes are on the crystal's structure and ground state.", "Another structure of this formula, one from the Materials Project in space group P4/mbm, lies 12 meV per atom below the crystal."]}, "run_times": {"this_property": ["Our DFT code, r²SCAN single point with Bader charges (5 atoms, 768 k-points): 22 s on 4 vCPUs (Intel Xeon)."]}}